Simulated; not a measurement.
{"step": "Si–Si + HF → Si–F + H–Si", "site": "a vacancy of O", "place": "1.2 Å into the amorphous SiO₂ from interface 1, amorphous La₂O₃ under amorphous SiO₂", "stack": "amorphous La₂O₃ on amorphous SiO₂", "series": ["the reactions of one O vacancy (at O38, a vacancy of O) in a stack of amorphous La₂O₃ on amorphous SiO₂, by the reagent", "the step Si–Si + HF → Si–F + H–Si, at the O vacancy of amorphous SiO₂ in a stack of amorphous La₂O₃ on amorphous SiO₂, by its depth at interface 1, amorphous La₂O₃ under amorphous SiO₂"], "model": "The clean cell has 195 atoms and is 11.0 × 11.0 Å in the plane. It repeats 13 Å of amorphous La₂O₃ and 13 Å of amorphous SiO₂, with no vacuum. The periodic stack has 13 Å of amorphous La₂O₃ and 13 Å of amorphous SiO₂, with two abrupt interfaces and no hydrogen. Both glasses were melted and quenched together, with walls to keep their cations from mixing, on the learned potential NEP89, and then annealed on the learned potential PET-MAD, while a restraint kept the layers from polarising along the normal. This one was chosen from 8 that r²SCAN relaxed, by their energies, gaps, built-in fields and odd coordinations. r²SCAN aged it by keeping whichever of 280 local disturbances lowered it, and relaxed its atoms and its period at a fixed area. It is one model of many possible local structures.", "method": "Plane-wave PAW DFT in our DFT code, with waves that fade out about a cutoff of 510 eV and end at 561, the one k-point (¼, ¼, ¼) and 0.01 eV of Gaussian smearing. A model of springs sketched routes for this step, with its possible partners and the sides from which they meet. A learned potential followed those, and proposed 2 routes. The meta-GGA r²SCAN took a single point at each one's top, and relaxed the ends of each, with all atoms free in a fixed lattice. It ran a climbing-image nudged elastic band of five inner images on 2 of them, and the one with about the lowest top is given, with a preference for the named bonds and for low ends. The screened hybrid HSE06 then relaxed that route's ends and band again. The values in the double range-separated hybrid HISS are single points on HSE06's structures. The values in r²SCAN+rVV10 and the GGA RPBE are single points on r²SCAN's structures. The periodic images of each stage's fitted dipole are removed by this study's own model of layered dielectrics. Every functional's start, top and end were solved with a search for lower electronic states. This is one step at one site of one model, and another mechanism can be lower. The energies have no vibrations, tunnelling or temperature.", "known_errors": "Against 10 measured activation energies of H₂'s reaction with dangling bonds and of the H's loss, with zero-point terms, HSE06 was 0.35 eV off on average (16% of their size). That missed our marks, but beat predicting no change between like cases. The others' mean misses were: HISS 0.36 eV (17%), r²SCAN 0.39 eV (18%). At the Si and Ge of a channel, its barriers counted from H₂ in the gas were on average 0.33 eV too low (21%), and its energies to free an H atom 0.48 eV too high (18%). Some of the measured barriers count from H₂ dissolved in the oxide, which could move that first error by 0.1 eV (6%) either way. Those are all in Si, SiGe, SiC or SiO₂, and no other material's, passivant's or step's energy was checked. In 162 cases drawn at random, a wider search from another seed found a top over 0.1 eV lower in r²SCAN for 11, by up to 1.05 eV (65% of its barrier). In 124 cases, VASP's r²SCAN barrier on the same structures differed by 0.01 eV on average (0.9%). A site alone was relaxed once from the clean stack's structure, with no search for lower forms. ", "notes": ["In HSE06 and r²SCAN an atom over 5 Å away moves by over 0.4 Å between the ends, so the energies may include a change in the stack itself.", "In r²SCAN another route's end, with the products placed otherwise, lies 0.40 eV under this one's, so the barrier from there is that much higher.", "The two paths differ in whether La8–O81, La19–O168, La8–O195, La16–O87, La19–O177 and La25–O185 change, so some of the functionals' spread may come from that."], "conventions": "The reaction energy is the end's less the start's. Each is this route's own local minimum, with the reactants or the products side by side, and their lowest form can lie well under it. Atoms keep their numbers in the clean stack, but for added ones and the site's own H, which follow those, and z runs across the layers. Each near atom is given in one periodic image, so a bond may cross the cell's edge. An IAO charge is an atom's charge in our DFT code's intrinsic atomic orbitals.", "bonds_in_HSE06": {"broken": ["La5–F196", "La8–O81", "La19–O168", "La34–O62", "Si102–Si107", "F196–H197"], "formed": ["La8–O195", "La16–O87", "La19–O177", "Si102–H197", "Si107–F196"]}, "barrier_eV": {"HSE06": 1.6, "HISS": 1.71, "r²SCAN": 1.52, "r²SCAN+rVV10": 1.53, "RPBE": 1.43}, "reverse_barrier_eV": {"HSE06": 2.77, "HISS": 3.1, "r²SCAN": 2.71, "r²SCAN+rVV10": 2.7, "RPBE": 2.13}, "reaction_energy_eV": {"HSE06": -1.17, "HISS": -1.39, "r²SCAN": -1.19, "r²SCAN+rVV10": -1.17, "RPBE": -0.7}, "eV over the neutral site alone and HF in the gas": {"start": {"HSE06": -0.35, "HISS": -0.4, "r²SCAN": -0.59, "r²SCAN+rVV10": -0.73, "RPBE": -0.09}, "top": {"HSE06": 1.26, "HISS": 1.31, "r²SCAN": 0.93, "r²SCAN+rVV10": 0.8, "RPBE": 1.33}, "end": {"HSE06": -1.52, "HISS": -1.79, "r²SCAN": -1.78, "r²SCAN+rVV10": -1.9, "RPBE": -0.79}}, "agreement_of_the_functionals": {"spread_of_the_barrier": "0.28 eV, or 18% of HSE06's barrier", "all_give_the_reaction_energy_one_sign": true}, "paths": {"HSE06": {"distance_along_it_angstrom": [0.0, 1.36, 2.66, 4.1, 5.47, 6.65, 7.99], "uncorrected_energy_eV": [0.0, 0.16, 0.43, 1.6, -0.64, -1.07, -1.17], "lengths_angstrom": {"La5–F196": [2.71, 3.61, 4.23, 4.08, 4.13, 4.07, 4.05], "La8–O81": [2.83, 2.82, 2.86, 2.83, 2.83, 2.87, 3.28], "La8–O195": [3.37, 3.38, 3.35, 3.36, 3.35, 3.34, 3.06], "La16–O87": [3.38, 3.39, 3.36, 3.35, 3.35, 3.33, 2.96], "La19–O168": [2.66, 2.66, 2.68, 2.67, 2.65, 2.74, 3.36], "La19–O177": [3.22, 3.21, 3.2, 3.21, 3.22, 3.12, 2.68], "La34–O62": [2.65, 2.71, 2.76, 2.84, 2.77, 3.02, 3.61], "Si102–Si107": [2.44, 2.43, 2.45, 2.75, 3.34, 3.49, 3.55], "Si102–H197": [2.67, 2.57, 2.51, 1.83, 1.44, 1.46, 1.47], "Si107–F196": [3.48, 3.13, 2.8, 2.06, 1.61, 1.59, 1.59], "F196–H197": [0.96, 0.95, 0.93, 1.16, 1.94, 2.11, 2.14]}}, "r²SCAN": {"distance_along_it_angstrom": [0.0, 0.86, 2.29, 3.38, 4.44, 5.97, 7.73], "uncorrected_energy_eV": [0.0, 0.12, 0.26, 0.66, 1.52, -0.78, -1.19], "lengths_angstrom": {"La5–F196": [2.69, 3.14, 4.14, 4.32, 4.11, 4.12, 4.06], "La25–O185": [3.68, 3.66, 3.59, 3.56, 3.43, 3.13, 3.15], "La34–O62": [2.67, 2.74, 2.71, 2.78, 2.82, 2.84, 3.51], "Si102–Si107": [2.44, 2.44, 2.42, 2.51, 2.74, 3.35, 3.53], "Si102–H197": [2.68, 2.6, 2.55, 2.35, 1.83, 1.44, 1.47], "Si107–F196": [3.53, 3.23, 2.98, 2.8, 2.1, 1.61, 1.59], "F196–H197": [0.97, 0.96, 0.94, 0.93, 1.19, 1.98, 2.15]}}}, "hydrogen's_vibrations_in_r²SCAN": {"moving_atoms_with_all_others_held": ["H197"], "harmonic_modes_per_cm": {"start": [828, 968, 2950], "top": ["832i", 819, 1624], "end": [898, 998, 2257]}, "zero_point_energy_to_add_eV": {"barrier": {"H": -0.143, "D": -0.101}, "reverse_barrier": {"H": -0.106, "D": -0.075}, "reaction_energy": {"H": -0.037, "D": -0.026}}}, "rates": {"about": "Estimates as (kT/h) exp(−barrier/kT), with any zero-point term above, and with no entropy or tunnelling. They are for atoms that already lie as at that end, so the supply of a reactant isn't in them. A barrier under 0.15 eV has none, nor has a path with no top between its ends, or an end that is held or that lies over a dip. The isotope ratio is from the harmonic partition functions of the modes above. An error of 0.1 eV is a factor of 18 at 125 °C, and of 6 at 400 °C.", "forward at 125 °C": {"log10_per_second": {"HSE06": -5.5, "HISS": -6.9, "r²SCAN": -4.5, "r²SCAN+rVV10": -4.6, "RPBE": -3.4}, "spread_in_decades": 3.5, "rate_over_that_with_D_for_every_moving_H": 3.5}, "forward at 400 °C": {"log10_per_second": {"HSE06": 2.2, "HISS": 1.4, "r²SCAN": 2.8, "r²SCAN+rVV10": 2.8, "RPBE": 3.5}, "spread_in_decades": 2.1, "rate_over_that_with_D_for_every_moving_H": 2.2}, "reverse at 125 °C": {"log10_per_second": {"HSE06": -20.8, "HISS": -25.0, "r²SCAN": -20.0, "r²SCAN+rVV10": -19.9, "RPBE": -12.7}, "spread_in_decades": 12.3, "rate_over_that_with_D_for_every_moving_H": 2.5}, "reverse at 400 °C": {"log10_per_second": {"HSE06": -6.8, "HISS": -9.3, "r²SCAN": -6.3, "r²SCAN+rVV10": -6.3, "RPBE": -2.0}, "spread_in_decades": 7.3, "rate_over_that_with_D_for_every_moving_H": 1.8}}, "electrons_in_HSE06": {"gap of amorphous La₂O₃, eV": 4.72, "start": {"iao_charges": {"F196": -0.47, "H197": 0.45, "Si107": 1.34, "Si102": 1.32}}, "top": {"iao_charges": {"F196": -0.54, "H197": 0.19, "Si107": 1.55, "Si102": 1.38}, "localised orbitals over the valence edge of amorphous La₂O₃": [{"eV": -0.24, "spin": "both", "filling": 1.0, "largest_shares": {"H197": 0.11, "F196": 0.1, "O64": 0.09, "Si102": 0.06}}]}, "end": {"iao_charges": {"F196": -0.55, "H197": -0.22, "Si107": 1.81, "Si102": 1.57}}}, "ends_in_HSE06": {"start": [{"atom": "F196", "bonds_angstrom": {"H197": 0.964, "La5": 2.705}, "bond_angles_degrees": [100.7]}, {"atom": "H197", "bonds_angstrom": {"F196": 0.964}}, {"atom": "Si107", "bonds_angstrom": {"O64": 1.602, "O185": 1.653, "O180": 1.661, "Si102": 2.441}, "bond_angles_degrees": [93.7, 102.0, 110.0, 112.2, 115.5, 123.5]}, {"atom": "Si102", "bonds_angstrom": {"O63": 1.601, "O46": 1.644, "O183": 1.701, "Si107": 2.441}, "bond_angles_degrees": [104.5, 106.6, 106.7, 108.7, 114.0, 115.9]}], "end": [{"atom": "F196", "bonds_angstrom": {"Si107": 1.59}}, {"atom": "H197", "bonds_angstrom": {"Si102": 1.468}}, {"atom": "Si107", "bonds_angstrom": {"O64": 1.589, "F196": 1.59, "O180": 1.634, "O185": 1.645}, "bond_angles_degrees": [101.3, 102.9, 109.9, 111.4, 112.3, 118.5]}, {"atom": "Si102", "bonds_angstrom": {"H197": 1.468, "O63": 1.598, "O183": 1.635, "O46": 1.638}, "bond_angles_degrees": [101.3, 103.5, 107.5, 111.7, 116.2, 116.4]}]}, "near_atoms_in_HSE06_angstrom": {"start": {"H197": [-1.43, 1.28, 0.24], "F196": [-1.04, 2.13, 0.0], "Si107": [1.14, -0.2, -1.39], "Si102": [-1.01, -1.16, -0.74], "O183": [-2.12, -0.09, -0.02], "O180": [1.11, 1.41, -1.8], "O46": [-0.68, -2.5, 0.16], "O185": [2.49, -0.29, -0.45], "O64": [1.29, -1.15, -2.67], "O136": [2.19, -1.33, 1.92], "O63": [-1.76, -1.68, -2.06], "Si101": [3.29, -0.98, 0.79], "La5": [-1.35, 2.08, -2.69], "Si125": [-3.59, 0.38, -0.71], "O130": [0.1, 1.86, 3.45], "O186": [-3.34, 1.01, -2.18], "Si96": [1.86, -1.61, 3.46], "O77": [-2.34, 2.44, 2.62], "Si94": [1.98, 2.52, -2.7], "Si124": [-1.04, -4.03, 0.54], "O43": [-0.18, 3.96, 1.99], "Si123": [-0.92, 3.06, 3.09], "O190": [-0.79, 0.65, -4.42], "O165": [-4.23, 1.64, 0.15], "La34": [-0.69, -1.77, -4.31], "O140": [-4.61, -0.82, -0.96], "O166": [3.14, 1.75, -3.51], "La1": [3.0, -2.64, -3.39], "O181": [-1.43, 4.56, -2.02], "O172": [-2.3, -4.54, -0.34], "O78": [-3.61, 4.15, -0.43], "La15": [-4.02, -2.71, -2.41], "O62": [-3.15, -2.71, -4.54], "La19": [-3.68, 2.09, -6.11], "O168": [-3.77, -0.31, -7.23], "O177": [5.1, 4.1, -4.93], "La8": [-1.87, 1.2, -9.58], "O195": [-3.25, -1.81, -10.19], "O81": [0.53, 1.77, -10.97], "La16": [-3.37, -4.0, -10.85], "O87": [-0.27, -3.03, -11.79]}, "top, those over 0.1 Å from the start": {"H197": [0.0, 0.0, 0.0], "F196": [0.68, 0.76, 0.55], "Si107": [1.26, -0.05, -1.25], "Si102": [-1.17, -1.22, -0.69], "O183": [-2.32, -0.26, 0.03], "O185": [2.75, -0.27, -0.57], "O64": [1.19, -1.1, -2.47], "O136": [2.23, -1.29, 1.81], "Si101": [3.41, -0.98, 0.75], "Si96": [1.89, -1.6, 3.34], "O43": [-0.18, 3.86, 1.85], "O140": [-4.73, -0.78, -1.07], "La1": [2.94, -2.57, -3.31], "O62": [-3.25, -2.79, -4.55]}, "end, those over 0.1 Å from the start": {"H197": [-0.66, -0.37, -1.46], "F196": [0.72, -0.01, 0.14], "Si107": [1.66, 0.12, -1.13], "Si102": [-1.53, -1.41, -0.9], "O183": [-2.62, -0.58, -0.02], "O180": [1.33, 1.64, -1.62], "O46": [-0.8, -2.58, -0.02], "O185": [3.17, 0.01, -0.48], "O64": [1.5, -0.94, -2.3], "O136": [2.42, -1.13, 1.79], "O63": [-2.09, -2.1, -2.24], "Si101": [3.66, -0.93, 0.77], "La5": [-1.4, 2.13, -2.56], "Si125": [-3.83, 0.26, -0.75], "O130": [0.17, 1.96, 3.5], "Si96": [2.0, -1.52, 3.29], "Si94": [2.0, 2.7, -2.7], "O43": [-0.16, 3.86, 1.8], "O190": [-0.71, 0.77, -4.21], "O165": [-4.4, 1.53, 0.13], "La34": [-0.45, -1.58, -4.19], "O140": [-4.97, -0.77, -1.2], "O166": [3.11, 1.94, -3.58], "La1": [2.91, -2.61, -3.32], "O181": [-1.4, 4.59, -1.92], "O172": [-2.39, -4.68, -0.17], "O78": [-3.56, 3.96, -0.45], "La15": [-4.29, -2.82, -2.55], "O62": [-3.63, -3.21, -4.72], "La19": [-3.86, 2.39, -5.9], "O168": [-3.9, -0.6, -7.43], "O177": [5.18, 3.99, -5.02], "La8": [-2.08, 1.09, -9.38], "O195": [-3.01, -1.68, -10.29], "O81": [0.7, 1.76, -10.99], "La16": [-3.24, -3.93, -10.9], "O87": [-0.51, -3.15, -11.75]}}, "other_routes_in_r²SCAN": ["Its top lies 0.13 eV over the given one's."], "run_times": ["r²SCAN relaxation in our DFT code (195 atoms): 94 s on 16 vCPUs (AMD EPYC).", "r²SCAN single point with a search for lower states in our DFT code, 5 runs (194 to 196 atoms): 114 to 474 s each on 16 vCPUs (AMD EPYC, Intel Xeon).", "sketches of the reaction's routes from a model of springs: 5 s on 2 vCPUs (AMD EPYC).", "searches for saddles and their ends with a learned potential, and not DFT (196 atoms): 78 s on one shared H100.", "r²SCAN single point in our DFT code, 2 runs (196 atoms): 53 to 86 s each on 16 vCPUs (AMD EPYC, Intel Xeon).", "r²SCAN relaxation of a reaction's end in our DFT code, 5 runs (194 to 196 atoms): 155 to 201 s each on 16 vCPUs (AMD EPYC, Intel Xeon, Intel Xeon 6975P-C).", "r²SCAN elastic band in our DFT code, 2 runs (196 atoms): 1,064 to 1,124 s each on 16 vCPUs (AMD EPYC).", "HSE06 relaxation in our DFT code (195 atoms): 438 s on 16 vCPUs (AMD EPYC).", "HSE06 single point with a search for lower states in our DFT code (195 atoms): 28 s on one H200.", "HSE06 relaxation of a reaction's end in our DFT code, 3 runs (194 to 196 atoms): 417 to 782 s each on 16 vCPUs (AMD EPYC, Intel Xeon).", "HSE06 elastic band in our DFT code (196 atoms): 2,864 s on 32 vCPUs (AMD EPYC).", "HSE06 single point with a search for lower states in our DFT code, 4 runs (194 to 196 atoms): 549 to 728 s each on 32 vCPUs (AMD EPYC).", "HISS single point with a search for lower states in our DFT code, 4 runs (194 to 196 atoms): 540 to 573 s each on 32 vCPUs (AMD EPYC).", "HISS single point with a search for lower states in our DFT code (195 atoms): 43 s on one H200.", "RPBE single point with a search for lower states in our DFT code, 5 runs (194 to 196 atoms): 112 to 299 s each on 16 vCPUs (AMD EPYC, Intel Xeon, Intel Xeon 6975P-C, Intel Xeon Platinum 8259CL).", "r²SCAN+rVV10 single point with a search for lower states in our DFT code, 5 runs (194 to 196 atoms): 135 to 275 s each on 16 vCPUs (AMD EPYC, AMD EPYC 9755, Intel Xeon).", "r²SCAN displacements of hydrogen in our DFT code, 3 runs (196 atoms): 144 to 207 s each on 16 vCPUs (AMD EPYC)."]}